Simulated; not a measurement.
{"conductor": "TiSi2 (C54)", "space_group": "Fddd", "grain_boundary": "asymmetric 38° boundary (-1 0 -2)/(-3 0 -1)", "series": ["Asymmetric high-angle grain boundaries in TiSi2 (C54)"], "method_of_the_energies": "Plane-wave PAW DFT in our DFT code, at 0 K, without vibrations or spin–orbit coupling. The periodic cell has 234 atoms, and two boundaries about 15 Å apart, which an inversion makes alike. r²SCAN relaxed its atoms (to 0.015 eV/Å, on a coarser mesh, and without the program's test for saddles) and its third vector. The energies are single points on a mesh of 18 k-points in the whole zone, in a single layer along the normal, with a Gaussian smearing of 0.15 eV extrapolated to none, and with the search for lower electronic states on. Those in PBEsol and RPBE are on r²SCAN's structures, scaled evenly to each method's own bulk volume. The plane waves fade out smoothly around 450 eV in r²SCAN, 450 eV in PBEsol and 450 eV in RPBE. The boundary's energy is the excess over the perfect crystal, strained as each grain is, on the same k-points in the plane, so that much of their error cancels.", "method_of_the_resistance": "Landauer transmission at zero bias between two semi-infinite perfect crystals, from plane-wave PAW DFT in our DFT code, in r²SCAN, PBEsol and LAK (the meta-GGA of Lebeda, Aschebrock and Kümmel), all on one structure. The junction's potential comes from a slab of 348 atoms, with about 15 Å or more of each crystal, k-points that span 38 Å or more, a Gaussian smearing of 0.1 eV and no search for lower electronic states. Each crystal's potential comes from a bulk run of its own. The plane waves fade out smoothly around 360 eV in r²SCAN, 330 eV in PBEsol and 570 eV in LAK. The conductance per area, G, is averaged over the electrons' energies at 300 K, with the atoms at rest, and is summed over 50 inequivalent k-points in r²SCAN, on a fixed mesh of 12×8. With G₁ and G₂ the perfect crystals' ballistic conductances, the specific resistance is 1/G − (1/G₁ + 1/G₂)/2, a formula that takes the arriving electrons' directions to be randomised. 1 fΩ m² is 10⁻¹⁵ Ω m². The junction is one boundary of the periodic cell, cut midway to the next on each side, and not relaxed again. The program's second, refined self-consistent run was left out.", "structure_found_by": "Learned potentials only proposed the structures. 4 independent searches, and one more from their best, made 10,966 trials on the learned PET-MAD-XS, many with annealing, that varied the grains' slide and the boundary's number of atoms, and exchanged unlike atoms, at the crystal's own composition. The learned PET-MAD ranked the best, and another learned potential annealed the lowest again. r²SCAN relaxed 15 candidates, and this is the lowest that ended soundly, as the relaxation's mesh ranked them. No larger repeat was tried, and the search kept the boundary to a layer about 10 Å thick.", "tests": "These tests began from our usual meshes, which have a single layer of k-points along the normal. We tested one randomly drawn high-angle boundary in each of nine conductors, in r²SCAN. Grains about 1.7 times as thick changed the energy by at most 3%. Outside MoSi2, they changed the resistance by 4% in Cu and by under 2% in the rest. In six, 18 Å of each crystal in place of 11, and a finer sum over k-points, each changed the resistance by under 1%. MoSi2's changed by 7% with a longer slab and by 2% with a finer sum. Searches twice as long, from other seeds, changed the energy by at most 1.9% for eight boundaries in elemental metals and eight in compounds, but two of their resistances by 5 and 9%. For one boundary each in CoAl, RhAl, IrAl, NiSi and NiSi2, 22 Å of each crystal in place of 15 changed the resistance by at most 0.4%, though a crystal's potential had strayed by up to 0.5 eV. On 15 ordered grain boundaries in 11 conductors, 25 Å of each crystal in the slab changed the resistance by at most 0.5%. As a second code, SIESTA with TBtrans repeated 21 of our smaller general boundaries and faults in PBEsol, on the same structures and by the same formula. Of those, 9 had guests, and all were drawn at random. Our DFT code's whole resistance differed from SIESTA's by a median 0.9%, and by at most 19%.", "lab_check": "We found no usable measurement of the resistance of a boundary or fault in such a compound. On elemental metals' clean boundaries this method missed its lab check, as in earlier studies, since real polycrystals resisted up to several times as much. These energies haven't been compared with measurements.", "geometry": {"chosen": "At random, from the boundaries with unlike planes on the two sides that fit a small periodic cell, are turned by over 15° and lie over 10° from a symmetric one. It stands for a general boundary, but isn't a draw from a real film's.", "lower grain": {"plane": "(-1 0 -2)", "along_x": "[0 -1 0]"}, "upper grain": {"plane": "(-3 0 -1)", "along_x": "[0 -1 0]"}, "disorientation_deg": 38, "that_smallest_equivalent_rotation's_axis_from_the_boundary's_normal_deg": 90, "largest_strain_of_either_grain_in_the_plane_percent": 0.78, "r²SCAN_lattice_constants_A": [4.779, 8.228, 8.521]}, "doubts": ["Some of these results are doubtful; see the notes after them."], "energy_J_m2": {"r²SCAN": 1.33, "PBEsol": 1.36, "RPBE": 1.22}, "resistance": {"r²SCAN": {"specific_resistance_fOhm_m2": 2.12, "conductance_per_fOhm_m2": 0.2698, "perfect_crystal's_ballistic_conductance_per_fOhm_m2": {"lower grain": 0.601, "upper grain": 0.659}, "percent_of_channels_reflected": {"lower grain": 55.1, "upper grain": 59.1}, "percent_that_must_reflect_for_want_of_a_channel_at_the_same_wavevector_of_this_cell": {"lower grain": 2.0, "upper grain": 10.0}, "change_in_the_resistance_on_every_other_k_point_percent": -2.7}, "PBEsol": {"specific_resistance_fOhm_m2": 2.13, "conductance_per_fOhm_m2": 0.2687, "perfect_crystal's_ballistic_conductance_per_fOhm_m2": {"lower grain": 0.603, "upper grain": 0.659}, "percent_of_channels_reflected": {"lower grain": 55.4, "upper grain": 59.2}, "percent_that_must_reflect_for_want_of_a_channel_at_the_same_wavevector_of_this_cell": {"lower grain": 2.0, "upper grain": 10.0}, "change_in_the_resistance_on_every_other_k_point_percent": -2.1}, "LAK": {"specific_resistance_fOhm_m2": 2.1, "conductance_per_fOhm_m2": 0.2716, "perfect_crystal's_ballistic_conductance_per_fOhm_m2": {"lower grain": 0.605, "upper grain": 0.664}, "percent_of_channels_reflected": {"lower grain": 55.1, "upper grain": 59.1}, "percent_that_must_reflect_for_want_of_a_channel_at_the_same_wavevector_of_this_cell": {"lower grain": 2.0, "upper grain": 10.0}, "change_in_the_resistance_on_every_other_k_point_percent": -2.4}}, "its_range_across_methods_as_percent_of_their_mean": 1.5, "resistivity_that_one_such_boundary_across_a_line_every_10_nm_would_add_uOhm_cm": {"r²SCAN": 21.2, "PBEsol": 21.3, "LAK": 21.0}, "resistance_over_that_of_a_wall_that_scatters_every_electron_at_random": {"r²SCAN": 1.3, "PBEsol": 1.3, "LAK": 1.3}, "copper_by_the_same_methods": {"of": "the mean of six asymmetric high-angle grain boundaries", "specific_resistance_fOhm_m2": {"r²SCAN": 0.185, "PBEsol": 0.184, "LAK": 0.19}, "this_one's_over_that": {"r²SCAN": 11, "PBEsol": 12, "LAK": 11}}, "another_form_of_this_boundary": {"about": "In r²SCAN, the next form, as the relaxation's mesh ranked them.", "energy_J_m2": 1.37, "specific_resistance_fOhm_m2": 1.99}, "the_boundary": {"about": "In r²SCAN, against the perfect crystal with as many atoms. An atom is disturbed if its dozen or so nearest neighbours lie, as a root mean square, over 0.25 Å from their places on either side, where one of the wrong element counts as missing.", "repeat's_area_A2": 106.2, "excess_volume_A3_per_A2": 0.05, "disturbed_atoms_per_nm2": 33.9, "thickness_of_their_layer_A": 5.7, "change_in_pairs_within_2.99_A_per_nm2": {"Si–Si": -0.9, "Si–Ti": -11.3, "Ti–Ti": 1.9}, "shortest_distances_A": {"Si–Si": {"here": 2.33, "in_the_bulk": 2.52}, "Si–Ti": {"here": 2.4, "in_the_bulk": 2.55}, "Ti–Ti": {"here": 2.72, "in_the_bulk": 3.19}}, "roomiest_hole's_distance_to_its_atoms_A": {"here": 2.11, "in_the_bulk": 1.74}}, "structure": {"repeat_in_the_plane_A": [[8.228, 0.0, 0.0], [0.0, 12.9043, 0.0]], "lower_crystal": {"fills_the_heights_below_A": 0.0, "vectors_A": [[4.114, -6.4521, 0.0], [4.114, 6.4521, 0.0], [0.0, -4.6537, 1.5861]], "atoms_A": [["Ti", 3.094, 2.591, -1.983], ["Ti", 5.134, 2.063, 0.397], ["Si", 8.545, 1.534, 2.776], ["Si", 5.87, 1.534, 2.776], ["Si", 7.911, 2.063, 0.397], ["Si", 2.358, 2.063, 0.397]]}, "atoms_between_A": [["Si", 7.916, 2.062, 0.35], ["Ti", 5.131, 2.075, 0.356], ["Si", 2.342, 2.07, 0.369], ["Si", 3.795, 8.506, 0.415], ["Ti", 1.029, 8.508, 0.42], ["Si", 6.473, 8.51, 0.425], ["Si", 4.431, 12.631, 1.168], ["Ti", 3.081, 6.201, 1.176], ["Ti", 7.212, 12.633, 1.182], ["Si", 0.305, 6.19, 1.188], ["Si", 1.767, 12.627, 1.214], ["Si", 5.862, 6.182, 1.23], ["Si", 3.795, 3.887, 1.939], ["Si", 6.482, 3.866, 1.95], ["Ti", 1.033, 3.879, 1.956], ["Ti", 5.131, 10.299, 2.005], ["Si", 7.923, 10.306, 2.031], ["Si", 2.35, 10.3, 2.034], ["Si", 5.893, 1.512, 2.696], ["Ti", 3.117, 1.55, 2.718], ["Si", 0.314, 1.537, 2.725], ["Si", 4.433, 7.969, 2.79], ["Ti", 7.197, 7.974, 2.797], ["Si", 1.763, 7.961, 2.8], ["Si", 6.428, 12.085, 3.554], ["Si", 2.389, 5.642, 3.555], ["Si", 3.788, 12.092, 3.562], ["Si", 7.933, 5.658, 3.615], ["Ti", 1.001, 12.123, 3.663], ["Ti", 5.202, 5.668, 3.714], ["Si", 4.423, 3.33, 4.238], ["Ti", 7.184, 3.328, 4.294], ["Si", 1.782, 3.354, 4.32], ["Si", 0.269, 9.724, 4.404], ["Si", 5.836, 9.758, 4.438], ["Ti", 3.06, 9.765, 4.446], ["Si", 2.347, 1.046, 4.959], ["Ti", 5.121, 1.018, 5.023], ["Si", 7.681, 0.986, 5.034], ["Si", 6.465, 7.517, 5.138], ["Si", 3.826, 7.446, 5.151], ["Ti", 1.135, 7.385, 5.216], ["Si", 0.471, 4.703, 5.857], ["Si", 4.474, 11.556, 5.898], ["Ti", 7.161, 11.396, 5.955], ["Ti", 3.106, 4.957, 5.963], ["Si", 1.618, 11.27, 5.99], ["Si", 5.737, 4.418, 6.1], ["Ti", 0.976, 0.563, 6.945], ["Si", 3.563, 0.658, 6.946], ["Si", 7.73, 6.902, 6.992], ["Ti", 5.042, 9.362, 7.058], ["Ti", 5.205, 6.645, 7.139], ["Si", 6.553, 0.488, 7.142], ["Si", 2.131, 9.344, 7.322], ["Si", 2.694, 7.082, 7.327], ["Ti", 7.308, 2.849, 7.411], ["Si", 4.333, 2.932, 7.433], ["Si", 7.838, 9.358, 7.483], ["Si", 1.801, 2.928, 7.516], ["Ti", 2.965, 11.592, 8.311], ["Ti", 1.041, 5.238, 8.33], ["Si", 5.687, 11.542, 8.398], ["Si", 0.179, 11.636, 8.405], ["Si", 6.666, 5.083, 8.444], ["Si", 3.692, 5.168, 8.479], ["Ti", 5.063, 1.042, 9.133], ["Si", 2.284, 1.012, 9.208], ["Si", 7.896, 1.066, 9.231], ["Ti", 7.167, 7.517, 9.254], ["Si", 4.486, 7.745, 9.276], ["Si", 1.584, 7.428, 9.429], ["Ti", 0.942, 9.773, 9.892], ["Ti", 3.1, 3.296, 9.924], ["Si", 0.349, 3.348, 9.928], ["Si", 5.872, 3.289, 9.938], ["Si", 6.444, 9.794, 9.959], ["Si", 3.645, 9.872, 9.985], ["Ti", 5.138, 5.641, 10.604], ["Si", 4.378, 12.113, 10.734], ["Ti", 7.13, 12.076, 10.734], ["Si", 7.934, 5.625, 10.743], ["Si", 1.682, 12.054, 10.754], ["Si", 2.387, 5.589, 10.781], ["Ti", 3.065, 7.93, 11.492], ["Ti", 0.986, 1.471, 11.528], ["Si", 3.761, 1.485, 11.539], ["Si", 6.442, 1.465, 11.539], ["Si", 5.839, 7.913, 11.556], ["Si", 0.243, 7.96, 11.583], ["Ti", 5.084, 10.229, 12.271], ["Si", 4.421, 3.793, 12.276], ["Ti", 7.193, 3.758, 12.278], ["Si", 7.86, 10.24, 12.317], ["Si", 2.306, 10.209, 12.318], ["Si", 1.728, 3.746, 12.322], ["Ti", 3.041, 12.508, 13.073], ["Si", 3.781, 6.078, 13.079], ["Si", 6.456, 6.041, 13.084], ["Ti", 0.995, 6.05, 13.086], ["Si", 0.267, 12.516, 13.094], ["Si", 5.815, 12.508, 13.102], ["Ti", 5.097, 1.91, 13.859], ["Si", 4.386, 8.374, 13.871], ["Ti", 7.165, 8.35, 13.871], ["Si", 7.872, 1.903, 13.876], ["Si", 2.329, 1.898, 13.881], ["Si", 1.714, 8.347, 13.885], ["Ti", 3.071, 4.199, 14.627], ["Si", 6.436, 10.648, 14.644], ["Si", 5.839, 4.193, 14.647], ["Ti", 0.983, 10.648, 14.649], ["Si", 3.759, 10.66, 14.65], ["Si", 0.287, 4.19, 14.652], ["Ti", 5.11, 6.494, 15.414], ["Si", 2.342, 6.488, 15.428], ["Si", 7.888, 6.484, 15.429], ["Si", 4.384, 0.045, 15.431], ["Si", 1.702, 0.041, 15.433], ["Ti", 7.161, 0.035, 15.447]], "upper_crystal": {"fills_the_heights_above_A": 15.823, "vectors_A": [[8.228, 0.0, 0.0], [0.0, 12.9043, 0.0], [-4.114, -4.1572, 0.7846]], "atoms_A": [["Ti", 5.103, 10.215, 12.292], ["Ti", 7.169, 8.353, 13.861], ["Si", 10.557, 6.491, 15.43], ["Si", 7.877, 6.491, 15.43], ["Si", 9.943, 8.353, 13.861], ["Si", 4.394, 8.353, 13.861]]}}, "notes_on_the_results": {"doubts": ["In r²SCAN another form, within 0.05 J/m² of this one, resists 6% less."]}, "run_times": ["r²SCAN relaxation of the bulk, in our DFT code (6 atoms): 46 s on 16 vCPUs (AMD EPYC).", "r²SCAN relaxation of the two strained crystals, in our DFT code (6 atoms): 31 s on one H100.", "search for the boundary's low forms, on the learned potentials PET-MAD-XS and PET-MAD, 5 runs: 5,655 to 5,724 s each on 32 vCPUs (AMD EPYC, Intel Xeon).", "anneals by molecular dynamics, and relaxations with a learned potential, and not DFT, 3 runs (228 to 246 atoms): 308 to 744 s each on one shared H100.", "r²SCAN relaxation of a form of the boundary, in our DFT code, 15 runs (228 to 246 atoms): 124 to 348 s each on 16 vCPUs (AMD EPYC, AMD EPYC 9755, AMD EPYC 9R45, Intel Xeon, Intel Xeon 6975P-C, Intel Xeon Platinum 8488C).", "r²SCAN single points of the grains' perfect crystals, in our DFT code, 2 runs (6 atoms): 23 to 110 s each on 16 vCPUs (Intel Xeon).", "r²SCAN single point of the bicrystal, in our DFT code, 2 runs (234 atoms): 1,505 to 1,733 s each on 16 vCPUs (Intel Xeon 6975P-C).", "PBEsol relaxation of the bulk, in our DFT code (6 atoms): 30 s on 16 vCPUs (AMD EPYC).", "PBEsol single point of the bicrystal, in our DFT code (234 atoms): 557 s on 16 vCPUs (Intel Xeon 6975P-C).", "PBEsol single points of the grains' perfect crystals, in our DFT code (6 atoms): 64 s on 16 vCPUs (Intel Xeon 6975P-C).", "RPBE relaxation of the bulk, in our DFT code (6 atoms): 29 s on 16 vCPUs (AMD EPYC).", "RPBE single point of the bicrystal, in our DFT code (234 atoms): 814 s on 16 vCPUs (Intel Xeon Platinum 8488C).", "RPBE single points of the grains' perfect crystals, in our DFT code (6 atoms): 103 s on 16 vCPUs (Intel Xeon).", "r²SCAN transmission in our DFT code, 2 runs (348 atoms): 112 to 113 s each on one H100.", "PBEsol transmission in our DFT code (348 atoms): 115 s on one H100.", "LAK transmission in our DFT code (348 atoms): 220 s on one H100."]}